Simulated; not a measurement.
{"formula": "RhF4", "space_group": "Cmmm", "property": "altermagnetism and spin splitting", "method": {"name": "r²SCAN+rVV10", "program": "dft", "known_error": "Its classing of a given order agreed with a second analysis for all 137 antiferromagnets in our tests, so it is as sure as the calculated order and structure."}, "notes": ["These values belong to the calculated collinear order, which may well not be the real one, and another order would have others.", "The remaining notes are on the crystal's structure and ground state.", "Without a U, the gap in r²SCAN+rVV10 of a compound with moments on an open d shell can be several times too narrow.", "r²SCAN+rVV10 can choose the wrong magnetic order, or give one to a crystal that really has none."], "caution": "The crystal's structure or ground state is in some doubt; see the notes after the results.", "structure": {"cell": {"a": 5.705, "b": 7.029, "c": 3.063}, "sites": [["Rh", "2a", 0, 0, 0], ["F", "4h", 0.2175, 0, 0.5], ["F", "4i", 0, 0.2644, 0]], "relaxed_in": "r²SCAN+rVV10", "starting_structure": "a calculated one from the Open Quantum Materials Database"}, "values": {"is_altermagnet": false, "largest_spin_moment_within_a_sphere_μB": 0.49}, "ground_state": {"method": "r²SCAN+rVV10", "program": "dft", "energy_above_hull_meV_per_atom": 63, "magnetic_order": "antiferromagnetic"}, "notes_on_the_results": {"notes": ["In the calculated order, spins are opposed in all of the Rh–Rh pairs at 3.06 Å. The real crystal's pattern can be another.", "It isn't an altermagnet, since a translation takes one spin's atoms to the other's, which makes the two spins' bands the same at every k-point. None of the orders that were searched is one.", "The remaining notes are on the crystal's structure and ground state.", "The crystal lies 63 meV per atom above another structure of this formula, one built by analogy with a form of IrF₄, in space group Fdd2.", "The ground state leaves out spin–orbit coupling, which is strong on Rh, and can change or remove the moments, and with them the order and any gap."]}}